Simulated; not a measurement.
{"formula": "SnTeS4", "space_group": "P2/m", "property": "refractive index and optical absorption", "method": {"name": "r²SCAN+rVV10 by independent particles, moved to HSE06's gap, without excitons, local fields, phonons or spin–orbit coupling", "program": "dft", "known_error": "In our tests on 54 crystals with direct gaps over 1.2 eV, it missed the refractive index measured below the gap by 3% on average, while Abbe numbers were about a quarter too high, and absorption near the edge was often only half the measured."}, "notes": ["Local fields would lower the index and the absorption most for light polarised perpendicular to its layers. In our tests on four layered semiconductors, that index less the one within the layers was 0.2 to 0.6 too high, so a large birefringence may be half the real one, and a small one many times too small or of the wrong sign. If p, d or f levels of Te form a band edge, spin–orbit coupling mixes them, which can shrink the spread between polarisations.", "The onsets share the error of HSE06's gap. In our tests on 150 semiconductors to which it gave 1 to 4 eV, HSE06 missed the measured gap by 0.3 eV on average, and was up to about 1 eV too narrow in ionic ones.", "Coordinates of k are in the reciprocal axes of the conventional cell.", "The remaining notes are on the crystal's structure and ground state.", "Without spin–orbit coupling, a narrow gap in r²SCAN+rVV10 of a compound of Sb, Te, Hg or Tl can be too wide as well as too narrow."], "caution": "Some of these results are doubtful; see the notes after them.", "values": {"refractive_index_at_long_wavelengths": 3.37, "electronic_permittivity": 11.4, "refractive_index_at_589_nm": 4.17, "refractive_index_at_589_nm_by_polarisation": {"at 25° from c": 3.67, "at 25° from a": 3.94, "along b": 4.87}, "birefringence_at_long_wavelengths": 0.428, "birefringence_at_589_nm": 1.204, "abbe_number": null, "onset_of_direct_absorption_at_1_per_μm_eV": 1.68, "onset_above_band_gap_eV": 0.39, "onset_of_direct_absorption_at_10_per_μm_eV": 1.97, "direct_absorption_at_589_nm_per_μm": 20, "efficiency_of_an_ideal_solar_cell_0.5_μm_thick_by_direct_absorption_percent": 20.8}, "structure": {"cell": {"a": 6.479, "b": 3.724, "c": 5.955, "beta": 89.96}, "sites": [["Sn", "1a", 0, 0, 0], ["Te", "1e", 0.5, 0.5, 0], ["S", "2m", 0.3214, 0, 0.2562], ["S", "2n", 0.1561, 0.5, 0.7513]], "relaxed_in": "r²SCAN+rVV10", "starting_structure": "a calculated one from the Open Quantum Materials Database"}, "ground_state": {"method": "r²SCAN+rVV10", "program": "dft", "energy_above_hull_meV_per_atom": 57, "magnetic_order": "none"}, "notes_on_the_results": {"notes": ["Every transition is moved up by 0.38 eV, which makes the least direct gap 1.68 eV, as in HSE06. The band gap in HSE06 is 1.28 eV, and without phonons nothing is absorbed between the two.", "The transition across r²SCAN+rVV10's least direct gap, at the zone-boundary point k = (0.5, 0, 0), is allowed: its Kane energy 2|p|²/m is 1.09 eV, as a mean over polarisations.", "Some polarisation reaches 1 per μm at 1.68 eV, and at 1.90 eV all of them do, a spread of 0.22 eV. The first polarisation lies nearly perpendicular to the bc plane and the last at 4° from c, 90° apart.", "Up to 9 eV, the mean ε₂, smoothed by 0.1 eV, has peaks of 7.4 at 2.2 eV, 17 at 4.0 eV and 7.1 at 7.2 eV.", "Light of 589 nm lies above the direct gap, so the index there is the real part of a complex one, which we haven't tested and which can change fast with the wavelength. The mean index doesn't rise from 656 nm to 486, where it is 4.15 and 4.04, so it has no Abbe number.", "Sunlight (AM1.5G) offers 36.2 mA/cm² above the band gap of 1.28 eV, of which a film 500 nm thick on a mirror, with no reflection at its front, absorbs 23.1 by direct transitions. With only the radiative loss of a perfect absorber with that gap, a film's efficiency would be 20.8%. With so indirect a gap a real film also absorbs with a phonon's help, as silicon does, and could be far more efficient.", "Spin–orbit coupling, which is left out, narrows the least direct gap by 0.06 eV, and may move the onsets by as much.", "The remaining notes are on the crystal's structure and ground state.", "The crystal's relaxation moved far from the starting structure."]}, "run_times": {"this_property": ["HSE06 single point with band energies (6 atoms, 108 k-points, bands at 12 k-points): 14 s on 16 vCPUs (AMD EPYC).", "r²SCAN+rVV10 single point with independent-particle optics (6 atoms, 120 k-points, 60-point k-mesh for the optics, 55 bands, k·p interpolation between the k-points): 24 s on 4 vCPUs (AMD EPYC).", "r²SCAN+rVV10 single point with independent-particle optics (6 atoms, 120 k-points, 1 k-point for the optics, 10 empty bands): 12 s on 4 vCPUs (AMD EPYC).", "Together these used 6.1 vCPU-minutes."]}}